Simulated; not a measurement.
{"formula": "MnAl2Se2S2", "space_group": "C2", "property": "lattice thermal conductivity", "of": {"temperature_K": 300}, "method": {"name": "the phonons' Boltzmann equation with three-phonon, four-phonon and isotope scattering but none by spins, and wave-like tunnelling between branches, on forces from r²SCAN", "program": "The DFT code, phono3py 4.13 and FourPhonon 1.3, with our own scripts for the force constants", "known_error": "In our test of r²SCAN near 300 K on 44 crystals that are bonded in three dimensions, it lay typically 13% above single crystals' measured values and 50% above polycrystals', and one in ten was off by a factor of 2. None of those was a metal or a magnet, or held hydrogen."}, "notes": ["Se and S are ordered here on sites with like surroundings, over which a real sample may mix them at random. The conductivity is the ordered model's. Scattering by disorder is left out, so the disordered alloy's may be several times lower, above all where it mixes unlike masses.", "The conductivity is a mean over directions, for the perfect lattice as it is at 0 K, whether or not that survives to this temperature.", "The force constants were fitted to the forces in 100 randomly displaced supercells, with Born charges found by perturbation theory with PBEsol+U, on the crystal as relaxed in that, with a U of 3.9 eV on Mn.", "The strongest bonds set the cubic forces' share, which says little of a loosely held atom.", "The carriers' medians are weighted by the heat that each mode carries, and that of the free path needn't be the product of the other two. These medians follow whichever modes still carry the heat, so more scattering can raise them.", "Branches are counted from the lowest at each wavevector.", "The phonons' mesh has 1,638 wavevectors, and a listed mode's share of the heat is that of all its equivalent wavevectors together. The modes nearest Γ also stand for the longer waves that the mesh misses, so their shares, and those of the lowest frequencies, depend on the mesh.", "Tunnelling between branches is in the conductivity, and is left out of the shares of the heat and of the medians.", "The grains' walls are taken to scatter every phonon. The values by axis within one grain include tunnelling.", "The heat capacity and the diffusivity too are the vibrations' alone.", "Wavevectors q are in the reciprocal axes of the conventional cell.", "The remaining notes are on the crystal's structure and ground state.", "r²SCAN can choose the wrong magnetic order, or give one to a crystal that really has none."], "caution": "The crystal's structure or ground state is in some doubt; see the notes after the results.", "values": {"conductivity_W_per_m_K": 8.0, "conductivity_by_axis_W_per_m_K": {"a": 7.1, "b": 9.1, "c": 7.4}, "principal_conductivities_W_per_m_K": [7.0, 8.0, 9.1], "isotopically_pure_conductivity_W_per_m_K": 8.2, "conductivity_in_100_nm_grains_W_per_m_K": 3.9, "conductivity_by_axis_within_one_100_nm_grain_W_per_m_K": {"a": 3.5, "b": 4.3, "c": 3.6}, "frequency_below_which_heat_is_carried_in_100_nm_grains_cm-1": {"50%": 56, "90%": 135}, "percent_of_heat_by_the_lowest_three_branches_in_100_nm_grains": 76, "lattice_thermal_diffusivity_mm2_per_s": 5.2, "isochoric_heat_capacity_MJ_per_m3_K": 1.56, "heat_carriers": {"median_free_path_nm": 120, "median_speed_km_per_s": 2.5, "median_lifetime_ps": 41, "percent_of_heat_capacity_that_carries_half_the_heat": 0.85}, "frequency_below_which_heat_is_carried_cm-1": {"50%": 40, "90%": 95}, "percent_of_heat_by_frequency_cm-1": {"0 to 20": 16, "20 to 40": 34, "40 to 60": 26, "60 to 80": 11, "80 to 100": 4, "100 to 120": 3, "120 to 140": 2, "over 140": 5}, "percent_of_heat_by_branch": {"1": 36, "2": 30, "3": 22, "4": 2, "5": 2, "6": 1, "7 to 21": 7}, "modes_that_carry_the_most_heat": [{"branch": 3, "at": "q = (0, 1/7, 0)", "equivalent_wavevectors": 2, "frequency_cm-1": 19, "speed_km_per_s": 4.2, "lifetime_ps": 210, "percent_of_heat": 2.2}, {"branch": 1, "at": "q = (0, 1/7, 0)", "equivalent_wavevectors": 2, "frequency_cm-1": 14, "speed_km_per_s": 3.1, "lifetime_ps": 320, "percent_of_heat": 1.8}, {"branch": 1, "at": "q = (1/9, 0, −1/13)", "equivalent_wavevectors": 2, "frequency_cm-1": 12, "speed_km_per_s": 2.5, "lifetime_ps": 410, "percent_of_heat": 1.7}, {"branch": 2, "at": "q = (1/9, 1/7, −1/13)", "equivalent_wavevectors": 4, "frequency_cm-1": 20, "speed_km_per_s": 3.2, "lifetime_ps": 120, "percent_of_heat": 1.4}, {"branch": 3, "at": "q = (1/9, 0, −1/13)", "equivalent_wavevectors": 2, "frequency_cm-1": 23, "speed_km_per_s": 4.5, "lifetime_ps": 110, "percent_of_heat": 1.4}, {"branch": 2, "at": "q = (0, 1/7, 0)", "equivalent_wavevectors": 2, "frequency_cm-1": 15, "speed_km_per_s": 3.1, "lifetime_ps": 250, "percent_of_heat": 1.4}, {"branch": 1, "at": "q = (0, 1/7, 1/13)", "equivalent_wavevectors": 4, "frequency_cm-1": 17, "speed_km_per_s": 2.3, "lifetime_ps": 200, "percent_of_heat": 1.4}, {"branch": 3, "at": "q = (1/9, 1/7, −1/13)", "equivalent_wavevectors": 4, "frequency_cm-1": 34, "speed_km_per_s": 4.8, "lifetime_ps": 52, "percent_of_heat": 1.4}], "heat_capacity_weighted_anharmonic_linewidth_percent_of_frequency": 0.9, "cubic_forces_at_classical_thermal_displacements_percent_of_harmonic": 19, "four_phonon_percent_of_heat_carrying_phonons_scattering": 9, "tunnelling_percent_of_conductivity": 1}, "structure": {"cell": {"a": 7.838, "b": 10.487, "c": 5.538, "beta": 133.85}, "sites": [["Mn", "2a", 0, 0, 0], ["Al", "2a", 0, 0.5057, 0], ["Al", "2b", 0, 0.2635, 0.5], ["Se", "4c", 0.2343, 0.6416, 0.4818], ["S", "4c", 0.2249, 0.3796, 0.9786]], "relaxed_in": "r²SCAN", "starting_structure": "a calculated one from the Open Quantum Materials Database"}, "ground_state": {"method": "r²SCAN", "program": "dft", "energy_above_hull_meV_per_atom": 5, "magnetic_order": "antiferromagnetic"}, "notes_on_the_results": {"notes": ["The direction of the lowest principal value lies 7° from a.", "The forces are those of the antiferromagnetic state that was calculated, at 0 K. Its spins then have less symmetry than the crystal, so the fit averages the force constants over their domains, and misses the harmonic forces by 0.7%. Heat that the spins carry is left out, and so is their scattering of phonons. That scattering would lower the lattice's part, above all where the spins are disordered. In our test at 300 K, MnF₂, MnO and MnTe, and NiO and Fe₂O₃ with a U, came out at 0.7 to 1.4 times their measured conductivities, but Cr₂O₃ at 3.4 times.", "The conductivity would be 10% higher without four-phonon scattering, and unchanged in the relaxation-time approximation.", "Our own correction for the longest sound waves, which phono3py's mesh samples poorly, gives 12% of the conductivity.", "By the fitted force constants, the lowest optical mode at Γ is 83 cm⁻¹, with 57% of its kinetic energy on Se, 25% on Mn and 12% on S; and the lowest mode of the waves that double the cell, at q = (1/2, 1/2, 0), is 52 cm⁻¹, with 43% of its kinetic energy on Se, 25% on Mn, 17% on S and 14% on Al. A mode can be low because its atoms are heavy, so these shares needn't show which atom is held most loosely.", "A separate calculation of its harmonic spectrum, by frozen waves, found no imaginary mode at its own wavevectors.", "The remaining notes are on the crystal's structure and ground state.", "Without a U, the gap in r²SCAN of a compound with moments on an open d shell can be several times too narrow."]}, "run_times": {"this_property": ["Drawing of randomly displaced supercells: 2 s on 4 vCPUs (AMD EPYC).", "r²SCAN single point, 104 runs (spin-polarised): from 14 s (42 atoms, 6 k-points) to 65 s (70 atoms, 12 k-points) on 16 vCPUs, summing to 49 min.", "PBEsol+U single point (14 atoms, 32 k-points, spin-polarised): 18 s on 4 vCPUs (AMD EPYC).", "PBEsol+U single point (14 atoms, 140 k-points, spin-polarised): 20 s on 16 vCPUs (AMD EPYC).", "PBEsol+U relaxation (14 atoms, 32 k-points, spin-polarised, 6 steps): 18 s on 16 vCPUs (AMD EPYC).", "PBEsol+U single point with band energies, 2 runs (14 atoms, 140 k-points, spin-polarised): 22 s (bands at 44 k-points) and 26 s (bands at 131 k-points) on 16 vCPUs (AMD EPYC).", "PBEsol+U DFPT permittivity and Born charges with their ground state (14 atoms, 60 k-points, further k-points of its own for the field's response, spin-polarised): 41 s on 16 vCPUs (AMD EPYC).", "phono3py and FourPhonon, phonon Boltzmann transport with three-phonon scattering and randomly sampled four-phonon processes, after a fit of force constants to given forces (7 atoms, 1,638 three-phonon q-points): 6.4 min on 16 vCPUs (AMD EPYC).", "Together these used 15 vCPU-hours."]}}